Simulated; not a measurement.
{"formula": "La2ScIr4Ga3", "space_group": "P-4m2", "property": "optical response and colour of a metal", "method": {"name": "r²SCAN", "program": "dft", "known_error": "In our tests on 21 metals, its reflectance near 633 nm missed the measured one by 4 percentage points in the median, but by 19 to 28 in copper, TiN and AuAl₂, and in an earlier test by 38 in VN."}, "notes": ["The spectrum is that of independent particles, without local fields or spin–orbit coupling. The free electrons' damping isn't calculated, but taken as 0.1 eV. The transitions between bands are smeared by 0.1 eV, and their lifetimes, which would smooth peaks and dips, are left out.", "A reflectance is a flat surface's at normal incidence, and the colour is that of its mirror reflection in daylight. They and ε are means over polarisations. The film is free-standing and has that mean ε, and the sunlight is AM1.5G. The sphere is far smaller than the wavelength, and a value for a range is a mean over photon energy.", "r²SCAN misplaces the f levels of La, so the transitions from or to them are unreliable.", "The lowest plasmon is taken as the first energy at which ε₁ rises through zero with an ε₂ under 2, or under 5 if that zero is sharp. The strongest peak of energy loss can lie far higher. Over 8 eV ε₁ often grazes zero, so the plasmon can be many eV wide, and another zero could have counted. Its energy hasn't been tested against measurement."], "values": {"unscreened_plasma_energy_of_free_electrons_eV": 3.17, "least_unscreened_plasma_energy_over_polarisations_eV": 2.97, "polarisation_of_plasmon_and_onset": "along c", "lowest_plasmon_eV": 13.94, "interband_onset_eV": null, "reflectance_percent": {"450 nm": 51, "550 nm": 50, "633 nm": 49, "650 nm": 50}, "permittivity_at_633_nm": {"ε1": 4.7, "ε2": 19}, "interband_ε2": {"0.5 eV": 55, "0.75 eV": 18, "1 eV": 20, "1.25 eV": 26, "1.5 eV": 23, "2 eV": 19, "3 eV": 17, "5 eV": 9.2}, "colour_CIELAB": {"L*": 76, "a*": 1, "b*": -1, "C*": 1}, "sunlight_absorbed_by_an_opaque_piece_percent": 47, "daylight_through_a_10_nm_film_percent": 24, "width_of_hyperbolic_range_eV": 0.0, "absorption_of_a_small_sphere_in_water_um2_per_um3": {"400 to 700 nm": 12, "700 to 1350 nm": 4.9}, "mean_interband_ε2_from_800_to_2500_nm": 25}, "structure": {"cell": {"a": 4.249, "c": 10.818}, "sites": [["La", "2g", 0, 0.5, 0.2698], ["Sc", "1a", 0, 0, 0], ["Ir", "1c", 0.5, 0.5, 0.5], ["Ir", "1d", 0, 0, 0.5], ["Ir", "2g", 0, 0.5, 0.8545], ["Ga", "1b", 0.5, 0.5, 0], ["Ga", "2g", 0, 0.5, 0.619]], "relaxed_in": "r²SCAN", "starting_structure": "a calculated one from the Alexandria database"}, "ground_state": {"method": "r²SCAN", "program": "dft", "energy_above_hull_meV_per_atom": 27, "magnetic_order": "none"}, "notes_on_the_results": {"notes": ["The free electrons' plasma energy is 3.17 eV (3.0 across c and 3.5 along c). The plasmon is given for light polarised along c, where the crystal conducts best. That polarisation's ε₁ first rises through zero at 0.94 eV, but with an ε₂ of 28 that is too damped to count as a plasmon. The lowest zero that is sharp, or has little loss, is the plasmon at 13.94 eV.", "Up to 8 eV, the mean ε₂ of the transitions between bands has a local peak of 26 at 1.3 eV. For light polarised along c, the ε₂ of the transitions between bands is already over 1 at 0.3 eV, the lowest energy that is looked at, so no onset is given. A clear window, in which it stays under 1 just above the plasmon, is looked for only where the plasmon lies under 5 eV.", "At 633 nm, depending on the polarisation, it reflects 52% across c and 43% along c, a contrast of 9 points.", "The absorption of a small sphere of it in water has no strong, clear peak between 0.5 and 5 eV, but rises to 55 μm² per μm³ by 5 eV. The sphere's plasmon needs ε₁ near −3.5 and a small ε₂.", "From 4.08 eV to 4.72 eV, ε₁ is negative for one polarisation and positive for another, and that is the widest of several such stretches. But to count as hyperbolic it has to be larger in size than ε₂ in both, and no such range is 0.05 eV wide. Within that stretch it comes nearest at 4.32 eV, where ε is −2.4 + 10i across c and 1.7 + 9.0i along c."]}, "run_times": {"this_property": ["r²SCAN single point with independent-particle optics (10 atoms, 294 k-points, 147-point k-mesh for the optics, 179 bands, k·p interpolation between the k-points): 2.1 min on 4 vCPUs (AMD EPYC)."]}}